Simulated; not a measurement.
{"title": "A matched pair for the selective deposition of HfO₂: HfCl₄, with no inhibitor, on Cu(111) and on bare HfO₂", "precursor": "HfCl₄ [hafnium tetrachloride]", "series": ["Selective deposition: each precursor, with no inhibitor, on two surfaces. The first is bare Cu(111), and the second is bare amorphous HfO₂", "Selective deposition: HfCl₄ [hafnium tetrachloride], with no inhibitor, on two surfaces. The first is bare Cu(111), and the second is each member in turn"], "method": "Plane-wave PAW DFT, on periodic slabs. Learned potentials quenched any glass and proposed the poses and paths, and r²SCAN+rVV10 refined the lowest, so it gives the structures, bond lengths and charges. The other functionals' energies are single points on those structures, with hybrids only where the slab has a gap. A lower pose or path may exist, and only a few sorts of first reaction were searched.", "known_errors": "Such calculations failed our test of whether they predict a measured selectivity. A kinetic rule, which we fixed beforehand, turned their energies into a call of growth on one surface, on the other, or with no selectivity. It was right for 22 of 50 published cases (44%), where always saying “no selectivity” is right for 25. Of the 25 selective cases it got 6 and had 3 backwards, and it called 9 of the other 25 selective. Where all the functionals agreed it was right for 19 of 38. On 24 further cases it got 11, as does that same guess. This tests the slabs, the energies and that rule together, and says nothing of any one energy's accuracy. The simpler comparisons of rates that are given here weren't tested themselves, and neither they nor the methods' agreement should be read as a forecast of whether or where a film grows. Each surface is one small, ideal patch, which is taken to stay as it is. A rate is that of the most reactive site that was found, however scarce, so a face with few such sites can seem as reactive as one with many. Steps, grain boundaries, dirt, later reactions, the precursor's decomposition in the gas and the growth of nuclei are left out, so a ratio of first steps' rates isn't a film's selectivity. This method's transition states missed our check against measurements: r²SCAN+rVV10 put 18 of 19, mostly of small molecules on silicon and metals, lower against the gas than experiments do, and was off by 0.38 eV on average (76% of their mean size, or 3.7 decades in a rate at 250 °C), and rev-vdW-DF2 by 0.30 eV (59%). A second check judged r²SCAN+rVV10's mean errors by pass marks that we fixed beforehand. Its measurements are mostly of small molecules, and its desorptions mostly of weakly bound ones, near 200 K. The 55 free-energy barriers to desorption from metals were 22% off, mostly too high, which passes, but is no better than guessing one value for all (rev-vdW-DF2 was 30% off, mostly too low, and misses). Without Au and Ag r²SCAN+rVV10's error is 32%, which would miss. The 31 on bare oxides and graphite were 18% off, which passes (rev-vdW-DF2 was 29% off, and misses). The 20 prefactors of desorption were 1.5 decades off, mostly too high, which only just passes, but is no better than guessing one value for all. The 16 free-energy barriers to a first reaction on metals were 26% off, mostly too low, which misses (rev-vdW-DF2 was 26% off, mostly too low, and misses). The 14 free-energy barriers to a layer's decomposition on metals were 51% off, mostly too high, which misses, and is no better than guessing one value for all (rev-vdW-DF2 was 50% off, and misses). The worst was four times too high, in a perfect layer that left its fragments no free site, and 3 more layers gave no value. The 10 chances that a precursor reacts at a collision were 4.2 decades off, too high in 8, which misses, and is no better than guessing one value for all (rev-vdW-DF2 was 4.0 decades off, too high in 8, and misses). About half of those references are our estimates from the dose that saturates a face, whereas the calculation is for its best site. The 12 chances that H₂ or CH₄ reacts at a collision with a metal were 1.6 decades off, too high in 12, which passes (rev-vdW-DF2 was 1.0 decades off, too high in 10, and passes). The 43 full layers' densities were 27% off, which misses. On metals the outcome was right for 42 of 43 molecules that react on heating, and 18 of 27 that leave whole, which misses. Another 5 of its slowest cases hadn't ended. No rate was checked for a precursor of Mo, Ru or Hf, on a native oxide, or for any precursor on a layer.", "definitions": "Energies are electronic ones, in eV, with no zero-point term. A binding energy, a top and a reaction energy count from the surface and the molecule apart, and are negative where they lie lower. A reaction's top is its highest saddle, or what stands in for one, and its products may lie higher still. Its barrier is that top above the whole molecule's bound state, as it's given. No barrier was searched between that state and the gas or a path's start, so the desorption barrier is taken as the binding's size. A reaction's values are those of the site where its path was followed, and its product may lie lower at another. A table of the fastest reaction's rates takes each method's own fastest at each temperature. A star marks what is bound to the surface, and ·H a molecule or ligand that has taken up a hydrogen.", "rates": {"about": "Rates are by transition-state theory, from each named method's energies on r²SCAN+rVV10's structures, with a value for each temperature. The spread is the range of the methods' logarithms. rev-vdW-DF2 and optB88-vdW are close kin, so their agreement shows little. Gases are ideal, with their translation, rigid rotation, symmetry number and spin. Calculated vibrations are r²SCAN+rVV10's harmonic ones, of the whole molecule and of the surface's light atoms that it engages. A small imaginary one counts as real, and any under 50 cm⁻¹ is raised to that. Estimated vibrations come from a rule of ours, which turns a gas's rigid motions into soft vibrations and is fitted to calculated ones, so their prefactors are only typical ones. On 919 calculated states, most of them outside that fit, it misses the free energy's thermal part by 12% on average (about 13-fold in a rate at 280 °C), and by far more with bulky ligands, so it's shifted to match a like calculated state where there is one. Every site is taken to cover 0.2 nm², to match the calculated one, to ignore its neighbours and to trap each molecule that strikes it while it's empty. Desorption follows from that by detailed balance. “At once” marks a constant over kT/h, about 10¹³ s⁻¹, where this theory fails and no spread is given. A reaction's rate is how fast an unreacted site is converted for good, if that were its only reaction. A product can fall back until its by-product leaves, or until a further step uses it up, which is assumed to take a second. Only the time that a site spends unreacted is counted, so a rate can exceed that step's. The rate includes the wait for a molecule, so it can't exceed the collisions, and methods that all reach that limit may still differ on the barrier. Tunnelling, other conformers and a weakly bound molecule's free gliding are left out, so the spread isn't the whole error. These are single steps on an ideal face, and not rates of growth.", "celsius": [150, 250, 350], "pressures_Pa": {"precursor": 10}}, "surfaces": {"Cu(111)": {"is": "bare Cu(111)", "work_function_eV": {"r²SCAN+rVV10": 4.93}}, "bare HfO₂": {"is": "bare amorphous HfO₂", "note": "This is one patch of 1.2 nm² of one glass, whose sites differ from each other and from other patches'.", "slab's_band_edges_from_the_vacuum_eV": {"r²SCAN+rVV10": {"highest_filled": -7.09, "lowest_empty": -2.8}, "HSE06-D3(BJ)": {"highest_filled": -7.79, "lowest_empty": -2.43}}}}, "precursor_on_the_clean_surfaces": {"Cu(111)": {"cell": "0.88 nm², 64 atoms before the gas, 4×4 k-points and 510 eV", "whole_molecule": {"held_by": "4 bonds between its Hf and the face's Cu and 3 bonds between its Cl and the face's Cu", "shortest_distances_Å": {"its Hf to the face's Cu": 2.51, "its Cl to the face's Cu": 2.43}, "its_most_stretched_bond": "Hf–Cl, by 8%", "bader_charge_of_the_bound_molecule_e": -0.3, "binding_energy_eV": {"r²SCAN+rVV10": -1.24, "rev-vdW-DF2": -0.72, "optB88-vdW": -0.78, "spread": "0.52 eV (42%)"}, "vibrations": "calculated", "desorption": {"log10_prefactor_per_second_at_250_C": 16.5, "log10_rate_constant_per_second": {"r²SCAN+rVV10": [3.0, 5.6, 7.4], "rev-vdW-DF2": [9.2, 10.6, 11.6], "optB88-vdW": [8.5, 10.1, 11.1], "spread": [6.2, 5.0, 4.2]}}}, "fastest_reaction_by_r²SCAN+rVV10_at_250_C": {"equation": "HfCl₄ → HfCl₃* + Cl*", "doubts": ["Some of these results are doubtful; see the notes after them."], "sort": "scission of its Hf–Cl bond", "lengths_at_its_top_Å": {"Hf–Cl, parting": 2.95}, "bader_charge_of_the_gas's_atoms_at_its_end_e": -0.21, "barrier_eV": {"r²SCAN+rVV10": 0.13, "rev-vdW-DF2": 0.08, "optB88-vdW": 0.08, "spread": "0.05 eV (38%)"}, "top_eV": {"r²SCAN+rVV10": -1.11, "rev-vdW-DF2": -0.64, "optB88-vdW": -0.7, "spread": "0.47 eV (42%)"}, "reaction_energy_eV": {"r²SCAN+rVV10": -1.19, "rev-vdW-DF2": -0.71, "optB88-vdW": -0.77, "spread": "0.48 eV (40%)"}, "vibrations": "calculated", "log10_prefactor_per_second_at_250_C": 12.8, "notes_on_the_results": {"doubts": ["By r²SCAN+rVV10 at 250 °C its product mostly falls back, so its rate rests on the assumed further step, and would be higher if that is quicker, as when its parts move apart on the metal or one of them desorbs."]}}, "log10_rate_of_the_fastest_reaction_per_site_per_second": {"r²SCAN+rVV10": [0.0, -1.4, -3.1], "rev-vdW-DF2": [-4.6, -6.1, -7.0], "optB88-vdW": [-3.9, -5.5, -6.5], "spread": [4.6, 4.7, 3.9]}}, "bare HfO₂": {"cell": "1.19 nm², 93 atoms before the gas, 1×1 k-points and 540 eV", "doubts": ["Some of these results are doubtful; see the notes after them."], "whole_molecule": {"held_by": "2 bonds between its Hf and the face's O and 2 bonds between its Cl and the face's Hf", "shortest_distances_Å": {"its Hf to the face's O": 2.04, "its Cl to the face's Hf": 2.45}, "its_most_stretched_bond": "Hf–Cl, by 22%", "bader_charge_of_the_bound_molecule_e": -0.1, "binding_energy_eV": {"r²SCAN+rVV10": -3.71, "rev-vdW-DF2": -3.18, "optB88-vdW": -3.41, "HSE06-D3(BJ)": -3.98, "ωB97M-V": -3.96, "spread": "0.80 eV (22%)"}, "vibrations": "calculated", "desorption": {"log10_prefactor_per_second_at_250_C": 17.2, "log10_rate_constant_per_second": {"r²SCAN+rVV10": [-25.7, -17.5, -11.9], "rev-vdW-DF2": [-19.3, -12.3, -7.6], "optB88-vdW": [-22.2, -14.6, -9.5], "HSE06-D3(BJ)": [-29.0, -20.1, -14.1], "ωB97M-V": [-28.6, -19.9, -13.9], "spread": [9.7, 7.8, 6.5]}}}, "fastest_reaction_by_r²SCAN+rVV10_at_250_C": {"equation": "HfCl₄ → HfCl₃* + Cl*", "doubts": ["Some of these results are doubtful; see the notes after them."], "sort": "scission of its Hf–Cl bond", "lengths_at_its_top_Å": {"Hf–Cl, parting": 2.58, "Hf–O, forming": 2.01, "Cl–Hf, forming": 2.98}, "bader_charge_of_the_gas's_atoms_at_its_end_e": -0.07, "barrier_eV": {"r²SCAN+rVV10": 0.03, "rev-vdW-DF2": 0.03, "optB88-vdW": 0.01, "HSE06-D3(BJ)": 0.04, "ωB97M-V": 0.03, "spread": "0.03 eV"}, "top_eV": {"r²SCAN+rVV10": -3.68, "rev-vdW-DF2": -3.15, "optB88-vdW": -3.4, "HSE06-D3(BJ)": -3.94, "ωB97M-V": -3.92, "spread": "0.79 eV (21%)"}, "reaction_energy_eV": {"r²SCAN+rVV10": -3.98, "rev-vdW-DF2": -3.43, "optB88-vdW": -3.66, "HSE06-D3(BJ)": -4.26, "ωB97M-V": -4.16, "spread": "0.83 eV (21%)"}, "vibrations": "calculated and estimated", "log10_prefactor_per_second_at_250_C": 13.2, "notes_on_the_results": {"doubts": ["By r²SCAN+rVV10 at 250 °C its product mostly falls back, so its rate rests on the assumed further step, and would be higher if that is quicker.", "Its top has no imaginary vibration among the atoms that were moved, so it's very flat, or needs more of the face to move."]}}, "log10_rate_of_the_fastest_reaction_per_site_per_second": {"r²SCAN+rVV10": [3.2, 2.6, 2.2], "rev-vdW-DF2": [3.1, 2.6, 2.2], "optB88-vdW": [3.0, 2.5, 2.1], "HSE06-D3(BJ)": [3.4, 2.8, 2.4], "ωB97M-V": [2.4, 2.0, 1.7], "spread": [1.0, 0.8, 0.7]}, "notes_on_the_results": {"doubts": ["The bound molecule has a bond far longer than in the gas (Hf–Cl, by 22%), so it's only loosely called whole."]}}}, "comparison": {"about": "These are calculated steps on ideal slabs, and no forecast of whether or where a film grows, even where the methods agree. A rule that we built on such steps called 22 of 50 published cases of selective deposition rightly (44%), where always saying “no selectivity” gets 25. What follows comes from the same states as the rates above. The precursor's uptake is how often an empty site gains it for at least a second. Where the bound molecule stays that long, every collision is assumed to count, less any that a calculated saddle before that state turns back. Otherwise it's the collisions times the chance of its likeliest reaction that leaves its central atom there. It has a range where a product can fall back or carry that atom off, or where the whole molecule, if it ignored its neighbours, would fill most sites but leaves within a second, as the further step that uses that state up takes a second or no time. Where r²SCAN+rVV10 has a by-product leave within that second, its calculated exit is the further step, and gives no range.", "log10_of_the_precursor's_uptake_on_Cu(111)_over_that_on_bare HfO₂": {"r²SCAN+rVV10": ["-3.0 to 0.0", "-5.5 to 0.0", "-7.2 to 0.0"], "rev-vdW-DF2": ["-8.8 to 0.0", "-10.2 to 0.0", "-11.1 to -0.1"], "optB88-vdW": ["-8.1 to 0.0", "-9.6 to 0.0", "-10.6 to 0.0"], "spread": [5.8, 4.7, 3.9]}, "at_250_C": "By r²SCAN+rVV10, on Cu(111) the precursor is taken up by reacting (HfCl₄ → HfCl₃* + Cl*), at about 10^-1 s⁻¹, or at about 10^4 s⁻¹ if that product, which can fall back, is used up at once. On bare HfO₂ the precursor binds by 3.7 eV and stays, and is assumed to be taken up at every collision, which is an upper limit, as any barrier on its way in is left out. On bare HfO₂ its bound state already has a bond far longer than in the gas, and so is partly reacted. Its calculated uptake is left undecided between the two by all 3 methods."}, "run_times": {"about": "Measured hours of all the calculations that this pair draws on, most of which other records share. A card is a GPU.", "programs": ["dft", "dft", "PET-MAD-S 1.6.0", "simple-dftd3 1.7"], "r²SCAN+rVV10": {"core_hours": 92.09}, "rev-vdW-DF2": {"core_hours": 10.59}, "optB88-vdW": {"core_hours": 9.78}, "HSE06-D3(BJ)": {"core_hours": 13.91}, "ωB97M-V": {"core_hours": 41.68}, "searches, and other runs": {"core_hours": 41.6, "card_hours": 0.03}}}